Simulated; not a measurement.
{"formula": "Li3Nb2VO6", "space_group": "C2/m", "property": "effective masses", "method": {"name": "r²SCAN+U without spin–orbit coupling or phonons, as the bare bands' conductivity masses, averaged over each edge's carriers at 300 K", "program": "The DFT code and BoltzTraP2 26.3.1"}, "notes": ["A carrier's mass is the harmonic mean over directions.", "The distance to the next band is the least at one k-point, among the states within 0.1 eV of the edge.", "The moments are held in their order, which a real crystal may have lost at 300 K. Another order, even of nearly the same energy, can halve or double a heavy mass.", "Values are capped at 50 mₑ. A heavier mass is only rough, and the interpolation's noise can make it far too light.", "These masses can depend strongly on the U, and with the same U two codes differed by a quarter in one of our tests. Real carriers in such a crystal may hop as small polarons, which are left out.", "The remaining notes are on the crystal's structure and ground state.", "In our tests on oxides, the gap in r²SCAN with a U missed measured ones by 0.5 eV on average, and was about as often too wide as too narrow.", "r²SCAN+U can choose the wrong magnetic order, or give one to a crystal that really has none."], "caution": "Some of these results are doubtful; see the notes after them.", "values": {"electron_mass_mₑ": 2.3, "electron_masses_by_direction_mₑ": {"along b": 0.83, "at 2° from c": 14, "at 2° from the normal to the bc plane": "over 50"}, "electron_density_of_states_mass_mₑ": 9.7, "effective_density_of_conduction_states_at_300_K_per_cm3": 7.6e+20, "distance_to_the_next_conduction_band_of_its_spin_eV": 0.0, "hole_mass_mₑ": 3.2, "hole_masses_by_direction_mₑ": {"at 14° from the normal to the ab plane": 2.0, "along b": 2.8, "at 14° from a": 15}, "hole_density_of_states_mass_mₑ": 6.7, "effective_density_of_valence_states_at_300_K_per_cm3": 4.3e+20, "distance_to_the_next_valence_band_of_its_spin_eV": 0.01}, "structure": {"cell": {"a": 13.538, "b": 2.884, "c": 6.078, "beta": 105.98}, "sites": [["Li", "2a", 0, 0, 0], ["Li", "4i", 0.3424, 0, 0.6604], ["Nb", "4i", 0.3225, 0, 0.1446], ["V", "2c", 0, 0, 0.5], ["O", "4i", 0.1553, 0, 0.1001], ["O", "4i", 0.159, 0, 0.5901], ["O", "4i", 0.4884, 0, 0.2637]], "relaxed_in": "r²SCAN+U (U = 1 eV on V)", "starting_structure": "a calculated one from the Alexandria database"}, "ground_state": {"method": "r²SCAN+U", "program": "dft", "energy_above_hull_meV_per_atom": 94, "magnetic_order": "antiferromagnetic", "kind_of_order_is_decided_in_this_method": false}, "notes_on_the_results": {"notes": ["Electrons: 0.83 mₑ along b, 14.0 at 2° from c and 72 at 2° from the normal to the bc plane, with a harmonic mean of 2.33. Their density-of-states mass, with all bands and valleys, is 9.75 mₑ. At the edge's own wavevector, the next band of its spin lies 0.12 eV higher. Among the states within 0.1 eV of the edge, that vertical distance falls to zero.", "The gap of these bands, 0.60 eV, is well under HSE06's, 1.15, but HSE06 can overstate the gaps of such compounds, so either may be the nearer.", "The magnetic cell is twice as large as the crystal's primitive cell. That folds the bands, so the next band can be the same one, brought from another wavevector.", "The remaining notes are on the crystal's structure and ground state.", "The magnetic order is undecided, since the lowest states are too close to rank with confidence."], "on_the_method": {"known_error": "We have no test on magnets or on bands as narrow as its holes', whose masses depend strongly on the functional and the U, and whose real carriers often hop as small polarons."}}, "run_times": {"this_property": ["r²SCAN+U single point with band energies, 7 runs (24 atoms, 225 k-points, spin-polarised): from 13 s (bands at 26 k-points) to 63 s (bands at 320 k-points) on 16 vCPUs, summing to 4.6 min.", "BoltzTraP2, band interpolation and Boltzmann transport (24 atoms, 10 bands, 570 irreducible k-points): 37 s on 4 vCPUs (AMD EPYC).", "Together these used 76 vCPU-minutes."]}}